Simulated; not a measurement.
{"material": "amorphous InGaZnO₄", "defect": "Pb in place of Ga", "method": "These results are calculated by density functional theory, in the hybrid HSE06 unless a key names another functional. The film is modelled by 6 periodic cells, with no surface, which were chosen from 8 for a low energy and a wide gap. First the learned potential PET-MAD-S 1.6 quenched them from the melt at about 60 K/ps, with springs to keep hot anions from pairing. r²SCAN then aged each by keeping whichever of over 100 local disturbances lowered it, and r²SCAN+rVV10 relaxed it to zero stress. Plain r²SCAN then relaxed its atoms once more. Each site is a random Ga atom of a cell. The film only relaxes about the defect, and isn't melted or annealed with it, so an impurity that was there during growth may be bonded otherwise. Our plane-wave PAW DFT code relaxed each charge at fixed volume and spin, first in r²SCAN (500 eV) from distorted starts and from the neighbouring charges' structures, and then in HSE06 (450 eV) from the best of those, at the k-point (¼, ¼, ¼), with Γ too for the band edges. Spin–orbit coupling and zero-point motion are left out. Charged cells have Kumagai and Oba's correction, and vertical levels that of Gake et al., both in our own code, with the film's dielectric constants from perturbation theory in r²SCAN, at Γ in one to three of its cells.", "known_error": "In our tests, mostly on vacancies, H and main-group guests in oxides and nitrides, a site's thermodynamic level in HSE06 moved by 0.05 eV in VASP at the same structures (root mean square), by 0.2 in a cell four times as large, and by 0.2 with 60% more starts, which moved a mean of six sites by 0.1. Most hardly moved, and a few by 1 eV or more. Those starts moved HSE06's vertical levels by 0.4 eV, and formation energies in both HSE06 and r²SCAN by 0.2, apart from two sites in Si₃N₄. Where we compared them, HSE06's gaps of such cells lay from about 1.5 eV under measured ones (SiO₂ and AlN) to about 1 over (Nb₂O₅), so whether a level near an edge is in a real film's gap isn't settled.", "check_against_measurements": "In HSE06, eleven vertical levels in amorphous oxides were 0.9 eV from measured absorption, photoemission and detrapping energies (root mean square), which misses our bar of 0.6, though an absorption also has the attraction that these leave out. The error in a change was 1.2 eV, against 2.1 for predicting none. HSE06's thermodynamic levels in two silicate glasses failed against redox potentials in melts: under 80% of pairs were in order, and changes were worse than predicting none. A melt compensates each charge and these cells don't, and the errors follow the defect's charge, by about 1 eV for each unit.", "definitions": "A level is the Fermi level at which two relaxed charges are equal in energy, whatever barrier lies between them. A vertical level keeps the atoms of its first charge, and has no attraction between electron and hole. Each method's edges are its own highest filled and lowest empty levels of the same cell with nothing added. They can be tail states, and they and the film's own traps can lie on the miscoordinated atoms that a fast quench leaves. U is the level at which a charge gains an electron less that at which it loses one. It is given only at sites where every carrier is on or beside the defect, and the spin on the Pb changes in both steps with no bond between anions made or broken, so its mean needn't be the difference of the mean levels. A carrier counts as spread if under about half of it lies in a sphere of 15 atoms' volume. So small a cell can't hold a shallow, hydrogen-like state. A state with no unpaired electron is spin-restricted. Each method has its own state of each charge, which is the lowest that it found, except that one with a spread carrier has to be 0.7 eV lower to count, and one with a carrier trapped elsewhere 0.5 eV. Charges that weren't tried can be lower, as the film itself can trap further carriers. A bond is any contact within 0.45 Å of the covalent radii's sum that no third atom bridges at over 80°. Formation energies have the Fermi level at the method's own valence edge, and exchange atoms with fcc Pb and α-Ga. They leave out what the glass itself gained, where undoing the defect shows a gain. If the Pb held all the change, its formal valence would be the charge plus 3. An atom's spin or share is that in its Voronoi cell.", "charges_tried": ["+1", "0", "−1"], "site": "6 of 6", "place_angstrom": [3.76, 7.09, 9.47], "bonds_of_the_Ga_that_was_there_in_r2scan": "O at 1.78, O at 1.84, O at 1.85, O at 1.88 Å", "the_host_cells_atoms_by_number_of_bonds_in_r2scan": {"Ga": {"4": 10, "5": 4, "6": 1}, "In": {"5": 8, "6": 7}, "O": {"3": 29, "4": 31}, "Zn": {"3": 1, "4": 10, "5": 4}}, "structure_before_relaxing_made_from_the_r2scan_host": {"lattice_angstrom": [[10.852, 0.009, 0.116], [0.005, 11.096, 0.023], [0.115, 0.02, 10.898]], "positions_angstrom": {"Ga1": [1.98, 8.16, 0.97], "Ga2": [5.51, 4.21, 3.62], "Ga3": [10.78, 1.68, 2.45], "Ga4": [3.16, 4.22, 8.77], "Ga5": [2.85, 0.72, 4.8], "Ga6": [7.01, 8.14, 6.9], "Ga7": [9.15, 3.21, 10.74], "Ga8": [-0.01, 5.17, 2.72], "Ga9": [5.55, 5.18, 7.57], "Ga10": [4.86, 7.73, 2.02], "Ga11": [4.9, 6.99, 5.09], "Ga12": [1.64, 10.48, 9.37], "Ga13": [3.97, 1.52, 7.95], "Ga14": [0.06, 2.41, 5.04], "In15": [0.74, 5.44, 10.12], "In16": [9.33, 0.13, 10.84], "In17": [3.83, 9.48, 6.91], "In18": [6.89, 8.58, 10.39], "In19": [1.81, 6.89, 6.87], "In20": [9.7, 8.4, 8.48], "In21": [9.42, 7.43, 0.89], "In22": [0.25, 2.29, 8.01], "In23": [10.63, 9.72, 3.07], "In24": [7.03, 9.74, 2.78], "In25": [8.84, 0.07, 5.67], "In26": [7.78, 1.88, 2.81], "In27": [2.65, 11.22, 1.82], "In28": [6.36, 1.34, 10.68], "In29": [6.59, 5.05, 0.94], "O30": [7.24, 0.03, 4.24], "O31": [2.4, 2.44, 8.46], "O32": [6.36, 2.83, 1.26], "O33": [9.89, 6.07, 4.13], "O34": [5.69, 9.21, 1.35], "O35": [6.45, 10.56, 9.72], "O36": [4.61, 5.48, 9.2], "O37": [4.25, 0.77, 0.54], "O38": [7.52, 0.29, 1.38], "O39": [4.84, 8.38, 10.06], "O40": [3.23, 7.75, 5.34], "O41": [2.32, 6.85, 10.66], "O42": [8.4, 1.73, 9.76], "O43": [2.53, 4.11, 10.57], "O44": [-0.14, 0.96, 6.41], "O45": [4.26, 1.05, 6.19], "O46": [8.71, 8.5, 2.8], "O47": [10.74, 3.49, 9.83], "O48": [7.59, 7.55, 8.59], "O49": [2.96, 8.03, 8.11], "O50": [9.97, 6.67, 9.68], "O51": [7.92, 4.44, 10.33], "O52": [2.38, 10.36, 5.8], "O53": [7.41, 1.24, 6.77], "O54": [4.79, 6.08, 1.21], "O55": [9.07, 9.21, 10.45], "O56": [1.63, 5.49, 5.31], "O57": [1.62, 2.02, 1.53], "O58": [10.26, 9.62, 5.09], "O59": [10.41, 0.04, 1.59], "O60": [4.02, 0.57, 3.37], "O61": [1.85, 5.41, 2.53], "O62": [0.33, 8.14, 1.71], "O63": [2.05, 2.44, 4.96], "O64": [2.31, 9.88, 11.06], "O65": [9.35, 2.55, 1.52], "O66": [4.03, 3.65, 2.54], "O67": [5.84, 9.59, 6.77], "O68": [3.09, 8.12, 2.42], "O69": [3.36, 10.88, 8.65], "O70": [6.24, 2.58, 4.07], "O71": [5.53, 6.85, 6.8], "O72": [7.85, 7.39, 5.49], "O73": [10.42, 3.55, 6.54], "O74": [10.58, 7.14, 6.85], "O75": [5.79, 7.75, 3.66], "O76": [4.19, 3.95, 7.16], "O77": [1.3, 11.23, 3.43], "O78": [8.48, 9.68, 7.24], "O79": [10.24, 5.44, 1.14], "O80": [9.61, 1.44, 4.08], "O81": [7.25, 4.56, 7.67], "O82": [7.41, 6.98, 0.69], "O83": [0.5, 0.83, 9.68], "O84": [4.46, 5.23, 4.71], "O85": [0.61, 9.52, 8.22], "O86": [7.01, 5.08, 3.0], "O87": [1.76, 5.32, 8.25], "O88": [5.48, 2.07, 8.86], "O89": [0.21, 3.41, 3.37], "Zn90": [6.93, 10.81, 7.91], "Zn91": [4.45, 10.25, 10.31], "Zn92": [3.23, 5.01, 1.14], "Zn93": [7.74, 6.73, 3.68], "Zn94": [10.51, 5.32, 5.87], "Zn95": [1.59, 2.38, 10.54], "Zn96": [7.19, 2.69, 8.01], "Zn97": [9.67, 7.8, 5.23], "Zn98": [2.2, 3.36, 3.05], "Zn99": [2.99, 4.13, 5.66], "Zn100": [5.96, 1.13, 5.34], "Zn101": [0.63, 10.22, 6.4], "Zn102": [4.82, 1.91, 2.2], "Zn103": [8.26, 5.74, 8.96], "Zn104": [2.43, 6.71, 3.83], "Pb105": [3.76, 7.09, 9.47]}}, "gap_in_hse06_ev": 2.77, "gap_in_r2scan_ev": 1.54, "levels": [{"charges": "+1/0", "above_valence_edge_in_hse06_ev": 2.34, "below_conduction_edge_in_hse06_ev": 0.43, "above_valence_edge_in_r2scan_ev": 1.27}, {"charges": "0/−1", "above_valence_edge_in_hse06_ev": 1.81, "below_conduction_edge_in_hse06_ev": 0.96, "above_valence_edge_in_r2scan_ev": 0.92}, {"charges": "+1/−1", "above_valence_edge_in_hse06_ev": 2.07, "below_conduction_edge_in_hse06_ev": 0.69, "above_valence_edge_in_r2scan_ev": 1.09}], "vertical_levels": [{"from_charge": "0", "to_charge": "+1", "above_valence_edge_in_hse06_ev": 0.87, "below_conduction_edge_in_hse06_ev": 1.9}, {"from_charge": "0", "to_charge": "−1", "above_valence_edge_in_hse06_ev": 2.96, "below_conduction_edge_in_hse06_ev": -0.19, "notes_on_hse06": ["Here it lies within the conduction band."]}, {"from_charge": "−1", "to_charge": "0", "above_valence_edge_in_hse06_ev": 0.7, "below_conduction_edge_in_hse06_ev": 2.07}], "u_by_charge_in_hse06_ev": {"0": -0.53}, "states_in_hse06": [{"charge": "+1", "unpaired_electrons": 0, "lowest_of_the_charges_tried_at_fermi_levels": "below 2.07 eV", "formation_energy_in_r2scan_ev": 2.25, "correction_included_in_hse06_ev": 0.25, "bonds_of_the_added_Pb": "O at 2.08, O at 2.09, O at 2.09, O at 2.15, O at 2.28, O at 2.34 Å", "other_minima": [{"uncorrected_energy_over_this_in_hse06_ev": 0.11, "unpaired_electrons": 0}], "unpaired_electrons_tried_in_either_method": [0], "starts": {"HSE06": 2, "r²SCAN": 14}, "largest_force_ev_per_angstrom": 0.042, "relaxed_positions_of_atoms_that_moved_over_0.15_angstrom": {"Ga1": [1.78, 8.28, 0.86], "Ga2": [5.68, 4.39, 3.74], "Ga4": [3.44, 4.16, 8.89], "Ga5": [2.98, 0.72, 4.95], "Ga6": [7.17, 8.41, 6.88], "Ga7": [9.4, 3.85, 11.19], "Ga9": [5.76, 5.06, 6.94], "Ga10": [4.65, 7.96, 2.1], "Ga11": [5.1, 7.4, 5.31], "Ga12": [1.49, 10.55, 9.18], "In15": [0.88, 5.49, 9.81], "In16": [9.25, 0.16, 10.65], "In17": [3.88, 9.76, 6.98], "In18": [6.98, 8.73, 10.3], "In19": [1.93, 6.9, 6.58], "In21": [9.26, 7.31, 0.81], "In22": [-0.36, 2.19, 8.16], "In23": [10.29, 9.6, 2.91], "In24": [6.83, 9.81, 2.77], "In26": [7.94, 1.76, 2.98], "In27": [2.63, 11.07, 1.84], "In28": [5.94, 1.44, 10.88], "In29": [6.17, 5.06, 0.71], "O31": [2.6, 2.51, 8.63], "O32": [5.35, 3.15, 1.12], "O34": [5.72, 9.12, 1.16], "O35": [7.09, 10.85, 10.11], "O36": [4.83, 5.24, 9.69], "O37": [3.96, 0.6, 0.38], "O38": [6.58, 0.73, 1.83], "O39": [5.06, 8.8, 9.4], "O40": [3.29, 7.34, 5.0], "O42": [8.71, 1.63, 9.19], "O45": [4.38, 0.91, 6.28], "O46": [8.45, 8.4, 2.6], "O48": [7.69, 7.64, 8.47], "O49": [2.77, 8.26, 7.87], "O51": [7.8, 4.17, 10.4], "O52": [2.44, 10.21, 5.58], "O53": [7.49, 1.41, 6.74], "O54": [4.55, 6.22, 1.59], "O56": [1.67, 5.17, 5.45], "O58": [10.14, 9.52, 4.99], "O59": [9.48, 0.07, 1.77], "O60": [3.85, 0.71, 3.36], "O61": [1.74, 5.34, 2.41], "O62": [0.17, 8.06, 1.61], "O63": [1.98, 2.22, 5.14], "O64": [2.07, 9.88, 10.8], "O66": [3.82, 4.02, 3.77], "O67": [5.6, 9.08, 6.17], "O68": [3.03, 8.84, 2.08], "O69": [3.24, 10.98, 8.55], "O71": [5.13, 6.76, 7.25], "O75": [5.72, 8.05, 3.61], "O76": [4.35, 3.82, 7.16], "O77": [0.93, 11.06, 3.01], "O78": [8.36, 9.82, 7.3], "O79": [10.02, 5.31, 1.23], "O82": [7.32, 6.79, 0.13], "O84": [5.7, 5.56, 5.14], "O85": [0.44, 9.64, 8.04], "O86": [6.96, 5.18, 2.7], "O87": [2.34, 5.59, 8.25], "O88": [5.63, 1.89, 8.87], "Zn90": [7.45, 11.32, 8.29], "Zn91": [4.11, 10.14, 10.31], "Zn92": [3.01, 5.4, 0.92], "Zn93": [7.51, 6.81, 3.62], "Zn96": [7.33, 2.84, 8.26], "Zn98": [2.22, 3.28, 2.85], "Zn99": [3.01, 3.78, 5.74], "Zn100": [6.1, 1.25, 5.43], "Zn101": [0.65, 10.19, 6.18], "Zn102": [5.02, 1.95, 2.59], "Zn103": [7.99, 5.78, 9.17], "Zn104": [2.78, 5.87, 3.91], "Pb105": [4.0, 7.05, 9.04]}}, {"charge": "0", "unpaired_electrons": 1, "carriers": "on or beside the defect", "formation_energy_in_r2scan_ev": 3.52, "bonds_of_the_added_Pb": "O at 2.16, O at 2.23, O at 2.25, O at 2.28, O at 2.52, O at 2.57 Å", "atoms_with_most_spin": [{"atom": "Pb105", "spin": 0.27}, {"atom": "O36", "spin": 0.27, "from_the_added_atom_angstrom": 2.2, "bonds": "Ga at 1.90, Pb at 2.25, In at 2.31 Å"}, {"atom": "O39", "spin": 0.17, "from_the_added_atom_angstrom": 2.3, "bonds": "Zn at 1.90, In at 2.15, Pb at 2.28, In at 2.46 Å"}], "unpaired_electrons_tried_in_either_method": [1], "starts": {"HSE06": 1, "r²SCAN": 20}, "largest_force_ev_per_angstrom": 0.018, "relaxed_positions_of_atoms_that_moved_over_0.15_angstrom": {"Ga1": [1.73, 8.3, 0.86], "Ga2": [5.71, 4.4, 3.72], "Ga4": [3.48, 4.21, 8.9], "Ga5": [3.02, 0.69, 4.97], "Ga6": [7.13, 8.4, 6.88], "Ga7": [9.41, 3.87, 11.2], "Ga8": [-0.08, 5.05, 2.81], "Ga9": [5.79, 5.1, 6.94], "Ga10": [4.61, 7.95, 2.04], "Ga11": [5.11, 7.42, 5.27], "Ga12": [1.51, 10.54, 9.17], "In15": [0.9, 5.49, 9.77], "In16": [9.3, 0.17, 10.62], "In17": [3.97, 9.75, 7.05], "In18": [7.0, 8.79, 10.24], "In19": [2.01, 6.89, 6.63], "In21": [9.25, 7.31, 0.8], "In22": [-0.31, 2.19, 8.17], "In23": [10.25, 9.63, 2.94], "In24": [6.77, 9.82, 2.74], "In26": [7.96, 1.71, 2.97], "In27": [2.64, 11.05, 1.83], "In28": [5.96, 1.46, 10.89], "In29": [6.14, 5.07, 0.66], "O31": [2.63, 2.56, 8.61], "O32": [5.4, 3.14, 1.14], "O33": [9.93, 5.96, 4.25], "O34": [5.64, 9.13, 1.06], "O35": [7.2, 10.92, 10.19], "O36": [4.99, 5.11, 9.63], "O37": [3.96, 0.64, 0.37], "O38": [6.54, 0.71, 1.86], "O39": [5.25, 9.17, 9.07], "O40": [3.3, 7.33, 4.99], "O41": [2.19, 6.92, 10.7], "O42": [8.75, 1.65, 9.16], "O45": [4.42, 0.93, 6.27], "O46": [8.4, 8.42, 2.57], "O47": [10.76, 3.62, 9.91], "O48": [7.72, 7.62, 8.45], "O49": [2.81, 8.28, 7.91], "O51": [7.83, 4.18, 10.4], "O52": [2.49, 10.19, 5.63], "O53": [7.52, 1.42, 6.73], "O54": [4.53, 6.21, 1.56], "O55": [9.21, 9.15, 10.39], "O56": [1.72, 5.16, 5.48], "O58": [10.16, 9.51, 5.02], "O59": [9.48, 0.1, 1.76], "O60": [3.85, 0.68, 3.36], "O61": [1.73, 5.31, 2.45], "O62": [0.11, 8.1, 1.63], "O63": [2.01, 2.2, 5.13], "O64": [2.12, 9.87, 10.78], "O66": [3.85, 4.0, 3.76], "O67": [5.62, 9.12, 6.07], "O68": [3.0, 8.83, 2.09], "O69": [3.2, 11.05, 8.52], "O71": [5.22, 6.82, 7.22], "O74": [10.73, 7.08, 6.85], "O75": [5.7, 8.06, 3.55], "O76": [4.4, 3.83, 7.14], "O77": [0.93, 11.05, 2.99], "O78": [8.31, 9.83, 7.32], "O79": [9.98, 5.32, 1.27], "O82": [7.3, 6.83, 0.11], "O84": [5.71, 5.57, 5.12], "O85": [0.42, 9.64, 8.04], "O86": [6.95, 5.22, 2.66], "O87": [2.36, 5.58, 8.26], "O88": [5.69, 1.81, 8.84], "O89": [0.29, 3.3, 3.44], "Zn90": [7.41, 11.35, 8.31], "Zn91": [4.17, 10.2, 10.24], "Zn92": [2.93, 5.45, 0.93], "Zn93": [7.49, 6.84, 3.6], "Zn94": [10.58, 5.22, 5.98], "Zn96": [7.37, 2.85, 8.23], "Zn97": [9.67, 7.64, 5.26], "Zn98": [2.23, 3.27, 2.86], "Zn99": [3.04, 3.76, 5.75], "Zn100": [6.13, 1.25, 5.42], "Zn101": [0.7, 10.17, 6.18], "Zn102": [5.02, 1.95, 2.61], "Zn103": [8.01, 5.78, 9.16], "Zn104": [2.79, 5.85, 3.93], "Pb105": [4.18, 7.16, 9.16]}}, {"charge": "−1", "unpaired_electrons": 0, "carriers": "on or beside the defect", "lowest_of_the_charges_tried_at_fermi_levels": "above 2.07 eV", "formation_energy_in_r2scan_ev": 4.44, "correction_included_in_hse06_ev": -0.01, "bonds_of_the_added_Pb": "O at 2.25, O at 2.33, O at 2.38 Å", "unpaired_electrons_tried_in_either_method": [0, 2], "starts": {"HSE06": 1, "r²SCAN": 30}, "largest_force_ev_per_angstrom": 0.013, "relaxed_positions_of_atoms_that_moved_over_0.15_angstrom": {"Ga1": [1.72, 8.3, 0.86], "Ga2": [5.73, 4.39, 3.73], "Ga3": [10.78, 1.52, 2.45], "Ga4": [3.55, 4.22, 8.92], "Ga5": [3.0, 0.68, 4.94], "Ga7": [9.44, 3.85, 11.2], "Ga8": [-0.09, 5.01, 2.82], "Ga9": [5.81, 5.11, 6.97], "Ga10": [4.6, 7.95, 1.97], "Ga11": [5.12, 7.42, 5.21], "Ga12": [1.52, 10.5, 9.14], "Ga14": [0.09, 2.29, 5.16], "In15": [0.93, 5.49, 9.76], "In16": [9.32, 0.19, 10.56], "In17": [4.02, 9.75, 7.01], "In18": [7.03, 8.8, 10.22], "In19": [2.06, 6.91, 6.67], "In20": [9.75, 8.26, 8.44], "In21": [9.26, 7.31, 0.78], "In22": [-0.29, 2.19, 8.17], "In23": [10.23, 9.64, 2.94], "In24": [6.75, 9.81, 2.72], "In25": [8.84, -0.03, 5.79], "In26": [7.98, 1.67, 2.98], "In27": [2.65, 11.04, 1.78], "In28": [5.98, 1.47, 10.9], "In29": [6.13, 5.08, 0.63], "O31": [2.63, 2.59, 8.58], "O32": [5.44, 3.13, 1.16], "O33": [9.96, 5.94, 4.27], "O34": [5.58, 9.16, 0.97], "O35": [7.26, 10.97, 10.26], "O36": [5.06, 5.06, 9.61], "O37": [3.97, 0.64, 0.32], "O38": [6.51, 0.69, 1.9], "O39": [5.54, 9.62, 8.77], "O40": [3.31, 7.31, 4.99], "O41": [2.15, 6.88, 10.76], "O42": [8.79, 1.75, 9.22], "O45": [4.41, 0.95, 6.24], "O46": [8.39, 8.45, 2.58], "O47": [10.81, 3.62, 9.93], "O48": [7.71, 7.53, 8.49], "O49": [2.88, 8.31, 7.89], "O51": [7.86, 4.23, 10.43], "O52": [2.5, 10.18, 5.6], "O54": [4.52, 6.19, 1.57], "O55": [9.22, 9.14, 10.37], "O56": [1.76, 5.15, 5.54], "O58": [10.16, 9.48, 5.02], "O59": [9.49, 0.11, 1.73], "O60": [3.84, 0.68, 3.33], "O61": [1.73, 5.27, 2.5], "O62": [0.1, 8.13, 1.62], "O63": [2.0, 2.18, 5.13], "O64": [2.18, 9.84, 10.74], "O66": [3.86, 3.95, 3.76], "O67": [5.64, 9.11, 5.95], "O68": [2.98, 8.82, 2.09], "O69": [3.18, 11.05, 8.47], "O70": [6.39, 2.65, 4.04], "O71": [5.37, 6.89, 7.22], "O74": [10.75, 7.05, 6.85], "O75": [5.69, 8.05, 3.47], "O76": [4.42, 3.84, 7.13], "O77": [0.95, 11.04, 2.96], "O78": [8.27, 9.7, 7.33], "O79": [10.0, 5.32, 1.28], "O80": [9.66, 1.35, 4.2], "O81": [7.39, 4.54, 7.62], "O82": [7.28, 6.88, 0.19], "O84": [5.67, 5.55, 5.13], "O85": [0.42, 9.61, 8.03], "O86": [6.95, 5.21, 2.66], "O87": [2.45, 5.63, 8.32], "O88": [5.66, 1.76, 8.85], "O89": [0.28, 3.26, 3.45], "Zn90": [6.99, 11.09, 8.29], "Zn91": [4.25, 10.24, 10.12], "Zn92": [2.91, 5.43, 0.96], "Zn93": [7.5, 6.84, 3.57], "Zn94": [10.63, 5.2, 5.98], "Zn95": [1.72, 2.41, 10.46], "Zn96": [7.39, 2.73, 8.2], "Zn97": [9.65, 7.62, 5.28], "Zn98": [2.23, 3.23, 2.87], "Zn99": [3.06, 3.73, 5.77], "Zn100": [6.14, 1.21, 5.4], "Zn101": [0.71, 10.14, 6.18], "Zn102": [5.02, 1.97, 2.63], "Zn103": [8.03, 5.7, 9.12], "Zn104": [2.8, 5.82, 3.96], "Pb105": [4.26, 7.22, 9.29]}}]}